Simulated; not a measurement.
{"material": "amorphous As₁₂S₄₈Se₄₀", "family": "infrared chalcogenide glasses", "design": {"base": "S", "second": "As", "second_percent": 12, "third": "Se", "third_percent": 40, "fourth": null, "fourth_percent": 0}, "nominal_atomic_percent": {"As": 12.0, "S": 48.0, "Se": 40.0}, "method": "One cell of this glass, which learned potentials quenched from the melt and DFT then relaxed. One cell's values scatter about the glass's. The melts were cooled under a load, which was chosen to bring six trial glasses near their measured densities. So fast a quench leaves more disorder than a real glass has, and the composition may really crystallise or unmix. VASP then calculated the cells in r²SCAN+rVV10 at one k-point, without spin. A cell counts as relaxed if no force is over 0.15 eV/Å. A learned potential proposes how the ions follow a strain or a field, and directions in which it slides are pinned. That can leave one cell's modulus a fifth too high. The moduli are Voigt's averages, an upper bound. Neighbours are counted within 0.4 Å of the sum of their covalent radii but not across four-membered rings, and their means are over the atoms. The mean bond length averages each kind of bond's median. The formation energy is from the elements' crystals and molecules, whose runs had their own cutoff and k-meshes, with no correction. The electrons' responses are plain r²SCAN's. The spectrum is of independent electrons on a finer mesh, with the empty bands raised by HSE06's shift. Tauc's line is fitted where α is 100,000 to 400,000 per cm. The index is at 1550 nm, from that spectrum alone. The index leaves out the defects' absorption, below the Tauc gap or under 0.25 eV in r²SCAN. A nearly gapless cell's index can be a fifth from the others'.", "check_against_measurements": {"summary": "Against measurements on chalcogenide films and glasses, this method's mean error, and its root-mean-square error in a change, were: density 3% low and 4% (32 cases, and 1 with no value); Young's modulus 14% low and 20% (32 cases); index 7% high and 11% (18 cases); dielectric constant κ 4% high and 24% (8 cases, and 2 with no value); Tauc gap 22% low and 29% (27 cases). Over amorphous materials of all sorts, they were 1% high and 2% for 50 bond lengths, and 1% high and 13% for 53 coordination numbers. Between like materials the Tauc gap did no better than predicting no change. There were too few cases to judge dielectric constant κ. No formation energy or thermal conductivity was compared.", "properties": {"density": {"bar": "met", "least_change_taken_as_resolved": "10%"}, "Young's modulus": {"bar": "missed, with an error in a change of 20%, against a bar of 13% and 44% for predicting no change", "least_change_taken_as_resolved": "22%"}, "refractive index": {"bar": "missed, with an error in a change of 11%, against a bar of 3.5% and 22% for predicting no change", "least_change_taken_as_resolved": "13%"}, "mean bond length": {"bar": "missed, with an error in a change of 2.7% among films, against a bar of 2% and 22% for predicting no change", "least_change_taken_as_resolved": "4%"}, "mean coordination number": {"bar": "missed, with an error in a change of 13% (15% among films), against a bar of 10% and 69% for predicting no change", "least_change_taken_as_resolved": "17%"}}, "failed": {"Tauc gap, between like materials": "an error in a change of 29%, against a bar of 9% and 24% for predicting no change"}}, "atoms_in_the_cell": {"As": 12, "S": 48, "Se": 40}, "density_g_per_cm3": 3.226, "youngs_modulus_gpa": 8.058, "mean_coordination": 2.12, "mean_bond_length_angstrom": 2.251, "formation_energy_ev_per_atom": 0.077, "bulk_modulus_gpa": 9.761, "shear_modulus_gpa": 2.957, "failures": [], "structure_from_the_learned_potential": {"cubic_cell_side_angstrom": 14.185, "positions_angstrom": {"As": [[9.361, 10.957, 1.149], [4.639, 8.828, 9.752], [1.029, 9.601, 4.137], [6.526, 12.964, 4.679], [6.783, 2.413, 7.341], [6.565, 4.661, 11.881], [5.332, 7.674, 6.312], [12.959, 0.695, 8.69], [8.928, 7.981, 8.792], [7.802, 6.365, 4.578], [9.787, 4.426, 13.573], [0.199, 6.998, 0.786]], "S": [[4.677, 2.81, 4.651], [5.855, 9.244, 7.893], [11.494, 5.919, 13.529], [9.474, 7.628, 2.073], [9.266, 13.276, 6.446], [8.479, 5.782, 12.285], [13.867, 11.278, 4.823], [3.166, 5.879, 1.238], [10.824, 13.002, 3.559], [1.258, 5.178, 8.379], [4.551, 5.74, 9.385], [2.087, 7.427, 2.04], [8.169, 11.741, 5.672], [9.272, 12.971, 2.119], [5.351, 13.026, 1.785], [8.613, 12.15, 12.129], [6.624, 3.328, 0.719], [4.748, 11.043, 10.435], [12.614, 1.73, 2.889], [1.863, 10.819, 0.82], [8.376, 11.303, 10.347], [6.526, 2.091, 5.044], [12.392, 13.754, 12.074], [12.88, 11.921, 11.436], [10.772, 6.936, 9.655], [2.257, 8.162, 7.308], [4.727, 3.246, 14.104], [11.493, 11.357, 0.445], [9.998, 0.173, 4.808], [2.456, 9.172, 9.039], [1.202, 1.095, 12.678], [2.901, 3.315, 10.83], [4.153, 3.678, 9.315], [6.04, 5.544, 3.388], [12.731, 13.707, 6.756], [10.692, 2.841, 12.107], [6.64, 1.138, 11.576], [11.682, 8.402, 10.776], [0.127, 2.526, 2.157], [4.771, 12.328, 5.994], [7.672, 2.803, 11.065], [13.056, 8.603, 1.705], [0.915, 1.132, 8.091], [7.038, 0.326, 8.282], [6.7, 13.656, 0.408], [6.077, 11.499, 2.961], [12.671, 3.115, 12.544], [6.531, 5.808, 9.908]], "Se": [[12.042, 9.349, 14.009], [4.091, 6.786, 13.613], [0.345, 4.482, 3.271], [9.053, 2.897, 6.773], [10.622, 8.183, 6.052], [11.156, 6.351, 2.855], [12.83, 7.606, 6.729], [10.814, 2.688, 1.975], [1.986, 4.19, 6.569], [10.046, 9.772, 7.663], [0.792, 3.661, 9.911], [5.451, 0.501, 9.788], [10.08, 2.94, 8.955], [6.432, 12.222, 12.888], [3.545, 1.747, 1.037], [14.09, 3.82, 5.452], [6.8, 5.732, 6.662], [13.524, 10.513, 8.379], [2.287, 6.726, 12.124], [3.644, 10.534, 13.885], [6.86, 5.455, 1.351], [3.825, 0.035, 6.612], [0.208, 12.199, 9.76], [9.739, 9.588, 3.126], [14.048, 12.54, 2.957], [13.681, 8.736, 9.953], [2.078, 12.59, 2.358], [10.153, 4.333, 3.565], [6.99, 8.642, 4.844], [0.756, 8.288, 12.993], [2.8, 9.695, 5.758], [3.214, 1.106, 4.611], [12.268, 3.023, 8.207], [2.952, 11.278, 11.621], [12.879, 5.213, 11.91], [14.062, 7.561, 4.736], [0.801, 13.525, 6.681], [3.081, 0.281, 13.403], [8.16, 9.093, 10.83], [13.692, 0.124, 13.797]]}}, "structure_relaxed_by_dft": {"cubic_cell_side_angstrom": 14.229, "positions_angstrom": {"As": [[9.454, 10.838, 1.246], [4.244, 9.445, 9.683], [0.758, 9.066, 3.979], [6.522, 13.002, 4.936], [6.682, 2.43, 7.163], [6.631, 4.981, 11.951], [5.427, 8.085, 6.808], [12.928, 0.755, 8.377], [9.223, 8.034, 9.35], [7.486, 6.343, 4.868], [9.762, 4.562, 13.538], [0.218, 6.994, 0.627]], "S": [[4.627, 2.687, 4.513], [6.16, 9.523, 8.422], [11.744, 5.623, 13.716], [9.061, 7.652, 2.502], [9.406, 13.228, 6.505], [8.561, 6.111, 12.308], [13.996, 10.963, 4.698], [2.992, 5.613, 0.981], [10.988, 13.006, 3.584], [1.135, 5.236, 8.122], [4.238, 6.222, 9.8], [2.024, 7.074, 2.06], [8.157, 11.731, 5.882], [9.576, 12.959, 2.047], [5.613, 13.354, 1.837], [9.023, 12.488, 12.465], [6.583, 3.407, 1.02], [4.383, 11.535, 10.588], [12.211, 1.653, 2.525], [2.837, 10.416, 1.434], [9.21, 11.459, 10.803], [6.588, 2.261, 4.849], [12.556, 13.645, 12.475], [13.27, 11.821, 11.951], [11.153, 6.83, 9.792], [1.978, 8.634, 7.212], [4.926, 3.139, 14.102], [11.508, 10.964, 0.288], [10.014, 0.052, 4.845], [2.621, 10.244, 8.273], [1.374, 0.958, 12.546], [2.935, 3.36, 10.477], [4.141, 4.219, 9.162], [5.654, 5.83, 3.548], [12.789, 13.279, 6.872], [10.428, 3.027, 11.9], [7.015, 1.627, 11.242], [12.399, 7.991, 10.918], [13.761, 2.806, 1.844], [4.716, 12.204, 6.093], [7.587, 3.443, 10.509], [12.872, 8.256, 1.71], [0.915, 0.964, 7.867], [7.025, 0.367, 8.115], [6.95, 14.036, 0.446], [6.248, 11.771, 3.011], [12.414, 2.855, 12.344], [6.168, 6.585, 10.397]], "Se": [[11.646, 8.813, 14.139], [4.009, 6.796, 13.626], [13.913, 4.444, 3.304], [8.882, 3.247, 6.624], [10.343, 7.864, 6.298], [10.796, 6.137, 2.81], [12.543, 7.162, 6.863], [10.288, 2.503, 1.854], [2.137, 4.281, 6.327], [10.086, 9.66, 7.775], [0.757, 3.694, 9.572], [5.601, 0.788, 9.747], [10.225, 3.194, 8.586], [6.741, 12.893, 12.788], [3.458, 1.87, 0.986], [0.506, 3.125, 5.189], [6.544, 5.929, 7.062], [13.324, 10.678, 8.733], [2.239, 7.18, 12.126], [4.187, 10.764, 14.047], [6.601, 5.576, 1.581], [3.716, 14.129, 6.497], [0.248, 12.182, 10.101], [9.888, 9.559, 3.282], [0.071, 12.077, 2.78], [14.098, 8.657, 9.696], [2.364, 12.345, 2.598], [9.785, 4.125, 3.521], [7.061, 8.72, 5.171], [0.853, 8.693, 13.269], [2.842, 8.849, 5.177], [3.538, 0.769, 4.295], [12.237, 2.926, 7.397], [2.786, 11.325, 12.072], [13.014, 4.934, 11.982], [13.718, 7.165, 4.858], [0.85, 13.307, 6.594], [3.156, 0.21, 13.564], [8.987, 9.265, 11.443], [13.985, 0.22, 13.924]]}}, "run_times": ["melt and quench on a learned NEP in LAMMPS, and an anneal on PET-MAD-S 1.6, 6 runs (100 atoms): 1,093 to 1,152 s each on 4 vCPUs (AMD EPYC).", "r²SCAN+rVV10 relaxation in VASP, 6 runs (100 atoms): 1,125 to 2,802 s each on 16 vCPUs (AMD EPYC).", "r²SCAN response to a field in VASP, 3 runs (100 atoms): 1,709 to 2,808 s each on 16 vCPUs (AMD EPYC, Intel Xeon).", "r²SCAN+rVV10 force constants in VASP, 3 runs (100 atoms): 489 to 951 s each on 16 vCPUs (AMD EPYC).", "r²SCAN+rVV10 elastic constants in VASP, 5 runs (100 atoms): 700 to 2,187 s each on 16 vCPUs (AMD EPYC).", "HSE06 levels in VASP, 4 runs (100 atoms): 150 to 270 s each on 16 vCPUs (AMD EPYC).", "r²SCAN optical spectrum in VASP, 4 runs (100 atoms): 435 to 982 s each on 16 vCPUs (AMD EPYC).", "r²SCAN response to a field in VASP, with no result: 154 s on 16 vCPUs (AMD EPYC).", "r²SCAN+rVV10 elastic constants in VASP, with no result: 442 s on 16 vCPUs (AMD EPYC)."]}